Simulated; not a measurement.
{"material": "amorphous Al₈₅Hf₁₅ oxide", "nominal_atomic_percent": {"Al": 33.01, "Hf": 5.83, "O": 61.17}, "how_its_cells_were_made": "The learned potential PET-MAD-S 1.6 cooled 6 melts of about 103 atoms (starting temperature 3100 to 3700 K) at 69 to 81 K/ps, with its pressure corrected to DFT's, to 45% of their starting temperature, and then to 300 K in a few ps. VASP, in r²SCAN+rVV10 without spin, then relaxed each glass's atoms and volume at 0 K. Springs kept the hot anions from pairing. So fast a quench leaves more disorder than a real glass has, and the composition may really crystallise or unmix.", "cells": 6, "density": {"method": "The volume that VASP's r²SCAN+rVV10 gave after the learned potential's quench.", "known_error": "It was 4% from the measured density (root mean square) in 45 oxide glasses and dense films.", "g_per_cm3": 4.47}, "thermal_conductivity": {"method": "Calculated by the harmonic theory of Allen and Feldman, in r²SCAN+rVV10 without spin, by our plane-wave PAW DFT code. That relaxed each cell's atoms again at its volume, to 0.003 eV/Å, and found its force constants by perturbation theory, at 500 eV and Γ. They were interpolated to 4×4×4 wavevectors, with the long-ranged forces of the Born charges. A mode's diffusivity sums its couplings to the others by the heat flux, and we gave that sum's delta function a Gaussian's standard deviation of 1.4 meV, which is four spacings of the lower half of the modes. The modes have Bose–Einstein statistics, and the structure is frozen at every temperature. Anharmonicity, the long free paths of sound waves, any electrons' heat and a film's interfaces are left out.", "known_error": "It usually reads low, and it failed its check on films. For about 55 bulk oxide glasses at room temperature, it gave a median 0.8 of the measured value, and 0.65 to 1.1 for eight in ten. About a quarter of those were measured as diffusivities, which we multiplied by our own heat capacities. For 19 oxide and nitride films the median was 0.8 too, but that range was 0.5 to 1.6, and it predicted the changes between one laboratory's films no better than assuming none. In–Zn and In–Ga–Zn oxides read 0.45 to 0.75, and no oxide of Hf or Zr could be checked. Other temperatures are nearly unchecked, and the cold values can be much lower still, as Si₃N₄'s was at 100 K.", "numerical_tests": "In tests on three to fourteen oxide cells each, other k-points, a higher cutoff or HSE06 moved the value at 300 K by under 2%. Twice the atoms moved Al₂O₃'s by 2%, and SiO₂'s by −1 ± 8%. VASP's force constants, with our own sum, agreed within 3% in two cells.", "at_300_k_w_per_m_k": 1.26, "its_standard_error_over_the_cells": 0.02, "by_cell_at_300_k_w_per_m_k": {"1": 1.33, "2": 1.23, "3": 1.24, "4": 1.27, "5": 1.23, "6": 1.29}, "thermal_diffusivity_at_300_k_mm2_per_s": 0.499, "by_temperature_w_per_m_k": {"100 K": 0.465, "150 K": 0.748, "200 K": 0.972, "250 K": 1.14, "300 K": 1.26, "400 K": 1.42, "500 K": 1.52, "600 K": 1.57}}, "minimum_thermal_conductivity": {"method": "Cahill and Pohl's formula, for comparison, with the speeds of sound from Voigt's averages of VASP's r²SCAN+rVV10 elastic constants. For those a learned potential proposed how the ions follow a strain.", "known_error": "For about 75 oxides and nitrides, the value at 300 K was a median 1.0 times the measured one, and 0.7 to 1.6 for eight in ten. Such cells' Young's moduli average about a fifth under the measured ones, so the speeds are probably a tenth low.", "longitudinal_and_transverse_speeds_km_per_s": [6.83, 3.74], "at_300_k_w_per_m_k": 1.3, "at_high_temperature_w_per_m_k": 1.6}, "thermodynamics": {"method": "Our harmonic sums over the same r²SCAN+rVV10 modes of our DFT code, at constant volume.", "known_error": "They weren't checked against measurements. They leave out anharmonicity, expansion, the glass transition and the configurational entropy.", "heat_capacity_j_per_g_k": {"100 K": 0.172, "150 K": 0.297, "200 K": 0.406, "250 K": 0.496, "300 K": 0.567, "400 K": 0.663, "500 K": 0.721, "600 K": 0.758}, "vibrational_entropy_at_300_k_j_per_k_and_mole_of_atoms": 14.2, "zero_point_energy_mev_per_atom": 87.2}, "vibrations": {"method": "Our sums over the same harmonic r²SCAN+rVV10 modes and Allen–Feldman diffusivities of our DFT code, with the cells pooled. A participation ratio is 1 where all atoms share a mode's energy equally.", "known_error": "They weren't checked against measurements. In four cells of various glasses, VASP's wavenumbers agreed within about 5 cm⁻¹ (root mean square). So small a cell describes the lowest band poorly, and overstates a localised mode's participation ratio.", "columns": ["per cent of the modes", "their mean diffusivity in mm²/s", "per cent of the conductivity at 300 K", "their mean participation ratio at Γ", "per cent of the infrared intensity at Γ, by the Born charges of every cell"], "by_wavenumber_per_cm": {"0 to 100": [3.7, 0.845, 9.4, 0.14, 0.6], "100 to 200": [11.2, 0.559, 18.2, 0.35, 2.7], "200 to 300": [14.1, 0.57, 21.6, 0.5, 6.1], "300 to 400": [14.7, 0.549, 19.5, 0.48, 12.0], "400 to 500": [13.1, 0.49, 13.5, 0.45, 13.9], "500 to 600": [11.8, 0.399, 8.3, 0.41, 16.6], "600 to 700": [10.6, 0.29, 4.4, 0.35, 19.8], "700 to 800": [9.5, 0.268, 2.9, 0.29, 16.0], "800 to 900": [7.5, 0.256, 1.7, 0.22, 8.3], "900 to 1000": [3.4, 0.22, 0.5, 0.11, 3.7], "1000 to 1100": [0.2, 0.052, 0.0, 0.03, 0.3]}}, "dielectric_response": {"method": "Perturbation theory in r²SCAN+rVV10 by our DFT code, on a shifted 2×2×2 mesh, with the ions' part from the harmonic modes at Γ. One soft mode can dominate that part in a cell, so these are medians over every cell.", "known_error": "These weren't themselves checked against measurements. In 356 oxide cells both constants were a median 2% above those of a method in VASP, whose static constant erred by about 25% against measured oxides. That one was 1.6 to 1.8 times too high for five of nine films with much La or Zr, and only 0.4 to 0.6 of the four highest measured constants, those of Nb₂O₅, SrTa₂O₆, LaLuO₃ and a bismuth borate.", "electronic_dielectric_constant": 3.11, "static_dielectric_constant": 10.4, "mean_born_charges_e": {"Al": 2.84, "Hf": 4.49, "O": -1.97}}, "run_times": ["r²SCAN+rVV10 relaxation, perturbation theory with a field and Allen–Feldman sums in our DFT code, 6 runs (103 atoms): 384 to 503 s each on 16 vCPUs (AMD EPYC)."]}